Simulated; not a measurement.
{"formula": "C8H8CuN10O4", "space_group": "P2_1/c", "property": "magnetic ground state among collinear orders", "method": {"name": "r²SCAN+rVV10", "program": "dft", "known_error": "On insulators without a U in our tests, it told rightly whether a magnet has a net moment or is an antiferromagnet in 124 of 135, missed measured ordered moments by 0.4 μB on average, and gave an order to 9 of 22 that really have none. Its competing phases and elements may have used any of our builds. Put on one zero, their energies agreed within 0.13 meV per atom in nine of ten, but about one magnetic run in fifty ended in another state."}, "notes": ["The moments are spins alone, and a site's is that within a sphere whose radius is about 0.4 of its atom's shortest bond.", "A label such as N1 counts that element's sites, in the structure's order.", "Without a U, the gap in r²SCAN+rVV10 of a compound with moments on an open d shell can be several times too narrow."], "caution": "Some of these results are doubtful; see the notes after them.", "values": {"magnetic_order": "ferromagnetic", "kind_of_order_is_decided_in_this_method": false, "net_moment_μB_per_formula_unit": 1.0, "magnetisation_T": 0.037, "site_moments_μB": {"Cu": 0.69, "N1": 0.05, "N2": 0.03}}, "structure": {"cell": {"a": 6.907, "b": 13.568, "c": 6.766, "beta": 98.76}, "sites": [["Cu", "2a", 0, 0, 0], ["C", "4e", -0.0288, 0.2221, 0.0209], ["C", "4e", 0.0845, 0.1968, 0.5038], ["C", "4e", 0.288, 0.5644, 0.2142], ["C", "4e", 0.2553, 0.1695, 0.9668], ["O", "4e", 0.19, 0.5154, 0.8526], ["O", "4e", 0.4048, 0.6176, 0.7652], ["N", "4e", 0.0796, 0.139, -0.0025], ["N", "4e", 0.2119, 0.5346, 0.3442], ["N", "4e", 0.2623, 0.2318, 0.4694], ["N", "4e", 0.3228, 0.5773, 0.8921], ["N", "4e", 0.3866, 0.6046, 0.0852], ["H", "4e", 0.0568, 0.119, 0.5129], ["H", "4e", 0.1787, 0.7176, 0.4545], ["H", "4e", 0.375, 0.123, 0.9411], ["H", "4e", 0.38, 0.1901, 0.4477]], "relaxed_in": "r²SCAN+rVV10", "starting_structure": "a measured one from the Crystallography Open Database"}, "ground_state": {"method": "r²SCAN+rVV10", "program": "dft", "energy_above_hull_meV_per_atom": 445}, "notes_on_the_results": {"notes": ["The lowest orders that were compared lie within 1 meV per magnetic atom of each other, so in this method the crystal would order only below about 10 K, if at all, unless other pairs of spins couple more strongly.", "Its volume ends 5% smaller and its cell's c ends 6% shorter than in the measured structure from which it began. The calculation leaves out thermal and zero-point expansion.", "The magnetic order is undecided, since the lowest states are too close to rank with confidence. One of them has opposed spins and no net moment, and the values are for another.", "This is the lowest state found from 14 collinear starts. With the full k-points, and relaxed only where that promised a gain, the best other state, in which the share of Cu–Cu pairs that are opposed is all at 6.77 Å, all at 6.91 Å and half at 7.58 Å, lies within 0.1 meV per Cu of it."]}}